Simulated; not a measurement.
{"formula": "BaWF6", "space_group": "C2/m", "property": "relaxed structure and formation energy", "method": {"name": "r²SCAN+U (U = 3 eV on W)", "program": "dft", "known_error": "On oxides and halides with a U in our tests, it missed measured formation enthalpies by 0.03 eV per atom and volumes by 1% on average. Its competing phases and elements may have used any of our builds. Put on one zero, their energies agreed within 0.13 meV per atom in nine of ten, but about one magnetic run in fifty ended in another state."}, "notes": ["The values with spin–orbit coupling rest on a further run, with no atom moved and the spins started along c. All the others leave it out.", "The hull is built from a list of measured and predicted phases of these elements, in the same method. Most of those were relaxed by a learned potential and then loosely by DFT, which in a few left the potential's cell as it was.", "The energies of the metals with a U, and of O₂, F₂ and Cl₂, each have a shift that is fitted to measured formation enthalpies.", "In our tests on fluorides of Cr and Co, the method favoured the metal's higher valence by about 0.2 eV per metal atom, which bears on the energy above the hull.", "A label such as F1 counts that element's sites, in the structure's order.", "The formation energy is relative to bcc Ba, W's fitted energy and F₂'s fitted energy.", "The formation energy isn't corrected for spin–orbit coupling.", "The gap in r²SCAN+U may be too narrow, but a U on Mo or W can also open a gap in a crystal that is really a metal.", "The magnetic orders were compared without spin–orbit coupling, which is strong on W, and can change which is lowest.", "r²SCAN+U can choose the wrong magnetic order, or give one to a crystal that really has none."], "caution": "Some of these results are doubtful; see the notes after them.", "values": {"formation_energy_eV_per_atom": -3.271, "energy_above_hull_meV_per_atom": 68, "band_gap_eV": 2.33, "gap_is_direct": false, "least_direct_gap_eV": 2.34, "density_g_per_cm3": 5.79, "volume_Å3_per_atom": 15.61, "magnetic_order": "ferromagnetic", "kind_of_order_is_decided_in_this_method": false, "net_moment_μB_per_formula_unit": 2.0, "band_gap_with_spin_orbit_eV": 2.34, "dimensions_of_bonding": 3, "is_polar": false, "nearest_neighbours_Å": {"W–F": 1.94, "Ba–F": 2.74}, "neighbours": {"Ba": "12 F at 2.74 to 3.09 Å", "W": "6 F (4 at 1.94 and 2 at 2.05 Å) [WF₆ octahedron, angles 86 to 94°]", "F1": "1 W at 2.05 Å and 2 Ba at 2.74 and 2.79 Å", "F2": "1 W at 1.94 Å and 2 Ba at 2.92 and 3.09 Å"}, "shortest_distances_of_other_pairs_Å": {"Ba–W": 3.72}, "lowest_mixture_of_other_formulas": [{"formula": "BaWF7", "space_group": "P2_1/m", "share_of_atoms": 0.9, "formation_energy_eV_per_atom": -3.323, "structure_is_by_analogy": true}, {"formula": "BaF2", "space_group": "Fm-3m", "share_of_atoms": 0.075, "formation_energy_eV_per_atom": -4.197, "structure_is_from": "the Materials Project"}, {"formula": "W", "share_of_atoms": 0.025}], "energy_above_that_mixture_meV_per_atom": 34}, "structure": {"cell": {"a": 7.445, "b": 7.945, "c": 4.639, "beta": 114.5}, "sites": [["Ba", "2a", 0, 0, 0], ["W", "2b", 0, 0.5, 0], ["F", "4i", 0.2211, 0, 0.6411], ["F", "8j", 0.0964, 0.3255, 0.8072]], "relaxed_in": "r²SCAN+U (U = 3 eV on W)", "before_relaxation": {"source": "a calculated one from the Alexandria database", "space_group": "C2/m", "cell": {"a": 7.704, "b": 8.084, "c": 4.773, "beta": 115.91}, "sites": [["Ba", "2a", 0, 0, 0], ["W", "2b", 0, 0.5, 0], ["F", "4i", 0.2204, 0, 0.6391], ["F", "8j", 0.0917, 0.3232, 0.8087]]}}, "notes_on_the_results": {"notes": ["DFT reaches this structure both by itself and after a learned potential has taken the relaxation's first steps. No distortion of lower symmetry was looked for, except any that an order of spins or orbitals brings, so the crystal may be unstable against one.", "Another state ties with parallel spins, which are shown by convention.", "The lowest orders that were compared lie within 1 meV per magnetic atom of each other, so in this method the crystal would order only below about 10 K, if at all, unless other pairs of spins couple more strongly.", "Through its 12 F, Ba shares faces with 2 W, edges with 6 Ba and 2 W, and corners with 2 W. Through its 6 F, W shares faces with 2 Ba, edges with 2 Ba, and corners with 2 Ba.", "The crystal lies 68 meV per atom above another structure of this formula, one built by analogy with a form of BaCrF₆, in space group C2/m too but with its atoms arranged differently. That structure has a formation energy of −3.339 eV per atom and 15.1 Å³ per atom, and is listed with 8 atoms in its primitive cell. On its own mesh of k-points, that structure's gap is 2.4 eV in r²SCAN+U (a full calculation may find another magnetic order, and a gap that differs by about 1 eV).", "The lowest calculated mixture of competing phases rests on the fitted energy of W, with which that metal's compounds are usually off by 0.1 eV for each of its atoms, and seldom by over 0.3. Alloys and other metal-rich compounds of W are left out in r²SCAN+U, and one of them might lower the mixture.", "The magnetic order is undecided, since the lowest states are too close to rank with confidence.", "The gap depends on the order: in r²SCAN+U and on the same k-points, another state, with opposed spins and no net moment, has a gap that is 0.09 eV wider.", "Occupations of the d shells' natural orbitals, out of 1 for each spin, with U = 3 eV on W: W, majority 0.99, 0.98, 0.29, 0.25, 0.20 and minority 0.27, 0.24, 0.17, 0.14 × 2.", "The electrons with a U may settle in several states, and this is the lowest that a search found in this cell.", "The band gap is indirect, from the zone-boundary point k = (0, 1, 0) to the zone-boundary point k = (0, 0, 0.5). Both edges of the gap belong to the majority spin. The least direct gap within one spin lies at the zone-boundary point k = (0, 1, 0). Here k is in the reciprocal axes of the conventional cell."]}, "run_times": {"relaxation_and_ground_state": ["The learned potential PET-MAD, first guess at the structure, which DFT may not use (8 atoms): 17 s on 4 vCPUs (AMD EPYC).", "r²SCAN+U single point, 16 runs: from 7 s (8 atoms, 75 k-points, light settings) to 27 s (8 atoms, 288 k-points, spin-polarised) on 4 vCPUs (AMD EPYC), summing to 3.2 min.", "r²SCAN+U single point, 3 runs (16 atoms, spin-polarised): from 9 s (40 k-points, light settings) to 13 s (144 k-points) on 16 vCPUs (AMD EPYC), summing to 32 s.", "r²SCAN+U search for the lowest filling of the orbitals, 3 runs (8 atoms, spin-polarised, light settings): from 8 s (24 k-points) to 2.0 min (3×3×3 k-mesh) on 4 vCPUs (AMD EPYC), summing to 2.5 min.", "r²SCAN+U relaxation, 2 runs (8 atoms, spin-polarised): 7 s (75 k-points, 2 steps) and 13 s (80 k-points, 10 steps) on 16 vCPUs (AMD EPYC).", "r²SCAN+U relaxation (8 atoms, 48 k-points, spin-polarised, 6 steps): 16 s on 4 vCPUs (AMD EPYC).", "r²SCAN+U single point with band energies, 2 runs (8 atoms, 288 k-points, spin-polarised): 10 s (bands at 41 k-points) and 13 s (bands at 163 k-points) on 16 vCPUs (AMD EPYC).", "r²SCAN+U single point with band energies (8 atoms, 60 k-points, bands at 15 k-points, spin-polarised): 9 s on 4 vCPUs (AMD EPYC).", "r²SCAN+U+SOC single point with band energies (8 atoms, 60 k-points, bands at 15 k-points): 12 s on 16 vCPUs (AMD EPYC).", "Together these used 48 vCPU-minutes."]}}